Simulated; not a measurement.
{"formula": "SiO2", "space_group": "C222_1", "property": "spin–orbit splittings at the band edges", "method": {"name": "r²SCAN with spin–orbit coupling", "program": "dft", "known_error": "In our tests on 11 semiconductors with no atom heavier than tellurium, r²SCAN's split-off energies were typically 5% under the measured ones (in Carrier and Wei, arXiv:cond-mat/0403409), while its gaps are usually too narrow, and its spin splittings have had only one test against measurement (Sakano et al., arXiv:1205.3005)."}, "notes": ["The bands, and so the gap, were made self-consistent with spin–orbit coupling, with no atom moved.", "Coordinates of k are in the reciprocal axes of the conventional cell.", "The remaining notes are on the crystal's structure and ground state.", "A crystal with this formula and space group has been made, but this one began from another, predicted structure, and needn't have the same arrangement of atoms.", "The gap in r²SCAN is typically 20 to 30% too narrow, by our tests."], "caution": "The crystal's structure or ground state is in some doubt; see the notes after the results.", "values": {"r²SCAN_gap_without_the_coupling_eV": 6.32, "r²SCAN_gap_with_the_coupling_eV": 6.32, "valence_top_at": "zone-boundary point k = (0, 1, 0)", "conduction_bottom_at": "Γ", "valence_spin_splitting_meV": 0, "valence_spin_splitting_coefficient_α_eV_Å": "under 0.05", "conduction_spin_splitting_meV": 0, "conduction_spin_splitting_coefficient_α_eV_Å": "under 0.05"}, "measured": ["Measured on SiO2 (quartz, P3121): band gap 9.0 eV (approximate).", "Measured on SiO2 (amorphous, fused silica): band gap 9.0 eV (298 K).", "Measured on SiO2 (phase not stated): band gap 9.0 eV (300 K)."], "structure": {"cell": {"a": 4.934, "b": 8.811, "c": 8.219}, "sites": [["Si", "8c", 0.0892, 0.1639, 0.0629], ["O", "4a", 0.1905, 0, 0], ["O", "4b", 0, 0.1541, 0.25], ["O", "8c", 0.1635, 0.2174, 0.5478]], "relaxed_in": "r²SCAN", "starting_structure": "a calculated one from the Alexandria database"}, "ground_state": {"method": "r²SCAN", "program": "dft", "energy_above_hull_meV_per_atom": 9, "magnetic_order": "none"}, "notes_on_the_results": {"notes": ["Without the coupling, neither edge is a threefold level that lies clear of the other bands, so no split-off energy is given.", "Spins at the valence edge: the band's two branches lie within 1 meV of each other. Near the zone-boundary point k = (0, 1, 0) they have no splitting that is linear in k, or one with a coefficient under 0.05 eV Å. The fit gives about 0.010, which is too small to be resolved here.", "Spins at the conduction edge: the band's two branches lie within 1 meV of each other. Near Γ they have no splitting that is linear in k, or one with a coefficient under 0.05 eV Å.", "The remaining notes are on the crystal's structure and ground state.", "The crystal lies 9 meV per atom above another structure of this formula, a measured one (COD 9005017) in space group P3_221."]}, "run_times": {"this_property": ["r²SCAN+SOC single point with band energies (12 atoms, 48 k-points, with a search for the band edges over many further k-points): 29 s on 16 vCPUs (Intel Xeon)."]}}